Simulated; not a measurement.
{"stack_from_the_bottom_up": "N-terminated TiN(111) | Al(111)", "subject": "The electrical resistance and the adhesion of a clean, sharp join of two conductors, as at the floor of a via in a chip's wiring.", "series": ["Sharp joins of Al and TiN (what changes is their faces or their orientation, and with those the strains of the match)", "Sharp joins with N-terminated TiN(111) (what changes is the other conductor, and with it the match of the lattices)", "Sharp joins with Al(111) (what changes is the other conductor, and with it the match of the lattices)"], "method": {"structure": "Plane-wave PAW r²SCAN in our DFT code, at 0 K, with a smooth cutoff centred on 510 eV and no spin–orbit coupling. The slab has 56 atoms and 29 Å², with vacuum beyond it and a dipole correction. Its crystals share one plane lattice, at which each bulk was relaxed along the normal. Each lead's outer planes keep that bulk's spacing, and the upper ones move as one block. The rest was relaxed with 28 k-points in the plane and 0.2 eV of Gaussian smearing, without spin.", "search": "The learned potentials PET-MAD-XS and PET-MAD proposed forms, in 360 relaxations and short anneals. Those varied each crystal's translation and twin, and the number of each lead's atoms at its face (by whole formula units), which come from or go to its bulk. 2 of 2 independent searches ended within 0.01 J/m² of PET-MAD's lowest. r²SCAN relaxed 2 forms, and the lowest that kept both leads' crystals whole is given. The faces, their terminations and orientation, and the repeat were chosen, and not searched. The interfaces were kept sharp, so mixing and reaction weren't tried.", "resistance": "Landauer transmission at zero bias between two semi-infinite perfect crystals, from plane-wave PAW DFT in our DFT code, in r²SCAN, PBEsol and LAK (the meta-GGA of Lebeda, Aschebrock and Kümmel), all on one structure. The junction's potential comes from a slab of 108 atoms, with about 15 Å or more of each crystal, k-points that span 38 Å or more, a Gaussian smearing of 0.1 eV and no search for lower electronic states. Each crystal's potential comes from a bulk run of its own. The plane waves fade out smoothly around 510 eV in r²SCAN, 480 eV in PBEsol and 570 eV in LAK. The conductance per area, G, is averaged over the electrons' energies at 300 K, with the atoms at rest, and is summed over 164 inequivalent k-points in r²SCAN, on a fixed mesh of 18×18. With G₁ and G₂ the perfect crystals' ballistic conductances, the specific resistance is 1/G − (1/G₁ + 1/G₂)/2, a formula that takes the arriving electrons' directions to be randomised. 1 fΩ m² is 10⁻¹⁵ Ω m².", "adhesion": "The work of adhesion parts two materials. A bare lead is left with a perfect, pure face, for which any atoms come from or go to its bulk. Each half keeps the stack's plane lattice, and was shaken and relaxed by r²SCAN, with no search for reconstructions. The energies are single points with 64 k-points and 0.15 eV of smearing, extrapolated to none, each with a search for lower electronic states, which tries other magnetic orders in r²SCAN only. PBEsol and RPBE use r²SCAN's structures, scaled evenly to their own mean volume of the two leads."}, "checks_and_errors": {"resistance": "This method missed its lab check. On sharp joins of 27 pairs of elemental metals, the main method differed from the resistances measured in cold, mostly sputtered multilayers by a factor of 1.8 on average, with 16 too high, and several off by over threefold. A magnet counted by a quarter of the sum of its two spins' resistances. Without the 4 pairs that mix most in those samples the mean factor was 1.6. Where two pairs' measurements differ by over 75%, it ordered them rightly 83% of the time. Through a layer of h-BN it was many orders of magnitude under the one measurement, whose transferred sheet may not have been in clean contact. We found no usable measurement for a conducting liner, a residue or a compound's join. As a second code, SIESTA with TBtrans repeated 88 of our smaller junctions in PBEsol, on the same structures and by the same formula. Of those, 53 had a liner or residue, and 81 were drawn at random. It gave no result on 2 more. It hadn't finished 2 more. Our DFT code's whole resistance differed from SIESTA's by a median 1.9%, and by at most 17%.", "adhesion": "Works of adhesion missed our lab check, on 12 similar pairs, nearly all with Cu. Clean cells at 0 K differed from the measurements, most of which were made hot, by 99% of their size on average (10 too high).", "our_tests_of_these_stacks": "In 12 stacks, longer leads with refined k-points moved the resistance by under 4%, but by 9% through graphene. In eight, denser k-points moved the work by under 1%. Relaxing 4 Å more of each lead moved the work by up to 3%, and the resistance by up to 4% in six joins and by 5, 9 and 21% through three crystalline films. In 12 joins drawn at random, a search of twice the effort from another seed found a form over 0.01 J/m² lower once, by 0.02 J/m². Another orientation can change both values far more. ", "limits": "A real join is often rough, mixed or contaminated. A small repeat has no widely spaced misfit dislocations, and fixes the crystals' orientation and strain."}, "layers_in_r²SCAN": {"lower TiN": {"crystal": "rock salt", "surface_cells": 4, "principal_strains_in_the_plane_percent": [-2.8, -2.8], "strain_along_the_normal_percent": 1.9}, "upper Al": {"crystal": "fcc", "surface_cells": 4, "principal_strains_in_the_plane_percent": [3.0, 3.0], "strain_along_the_normal_percent": -2.4, "least_angle_between_its_closest_rows_of_metal_atoms_and_those_of_the_crystal_below_deg": 0}, "atoms_added_to_the_lower_and_the_upper_lead's_perfect_face": [0, 0]}, "resistance": {"by_method": {"r²SCAN": {"specific_resistance_fOhm_m2": 1.9, "conductance_per_fOhm_m2": 0.3748, "perfect_crystal's_ballistic_conductance_per_fOhm_m2": {"lower TiN": 1.31, "upper Al": 1.3}, "percent_of_channels_reflected": {"lower TiN": 71.3, "upper Al": 71.2}, "percent_that_must_reflect_for_want_of_a_channel_at_the_same_wavevector_of_this_cell": {"lower TiN": 10.0, "upper Al": 10.0}, "change_in_the_resistance_on_every_other_k_point_percent": 1.4}, "PBEsol": {"specific_resistance_fOhm_m2": 1.73, "conductance_per_fOhm_m2": 0.4034, "perfect_crystal's_ballistic_conductance_per_fOhm_m2": {"lower TiN": 1.31, "upper Al": 1.38}, "percent_of_channels_reflected": {"lower TiN": 69.1, "upper Al": 70.7}, "percent_that_must_reflect_for_want_of_a_channel_at_the_same_wavevector_of_this_cell": {"lower TiN": 9.0, "upper Al": 13.0}, "change_in_the_resistance_on_every_other_k_point_percent": 0.2}, "LAK": {"specific_resistance_fOhm_m2": 1.99, "conductance_per_fOhm_m2": 0.3619, "perfect_crystal's_ballistic_conductance_per_fOhm_m2": {"lower TiN": 1.31, "upper Al": 1.28}, "percent_of_channels_reflected": {"lower TiN": 72.3, "upper Al": 71.7}, "percent_that_must_reflect_for_want_of_a_channel_at_the_same_wavevector_of_this_cell": {"lower TiN": 11.0, "upper Al": 9.0}, "change_in_the_resistance_on_every_other_k_point_percent": -1.5}}, "range_across_methods_as_percent_of_their_mean": 13.7, "what_it_adds_to_a_via_of_10_by_10_nm_in_r²SCAN_ohm": 19.0, "specific_resistance_if_the_join_scattered_every_electron_at_random_from_r²SCAN's_leads_fOhm_m2": 0.767}, "adhesion": {"lower TiN | upper Al": {"work_of_adhesion_J_m2": {"r²SCAN": 4.69, "PBEsol": 5.14, "RPBE": 3.71}, "work_functions_of_the_parted_faces_in_r²SCAN_eV": {"lower half": 7.26, "upper half": 4.16}}}, "other_low_forms": [{"r²SCAN_energy_over_the_given_form_J_m2": 0.041, "r²SCAN_specific_resistance_fOhm_m2": 1.88}], "with_copper_for_comparison": {"N-terminated TiN(111) | Cu(111)": {"specific_resistance_fOhm_m2": {"r²SCAN": 1.73, "PBEsol": 1.53, "LAK": 1.83}, "work_of_adhesion_J_m2": {"r²SCAN": 1.87, "PBEsol": 2.2, "RPBE": 0.97}}, "Cu(111) | Al(111)": {"specific_resistance_fOhm_m2": {"r²SCAN": 0.381, "PBEsol": 0.328, "LAK": 0.408}, "work_of_adhesion_J_m2": {"r²SCAN": 2.55, "PBEsol": 2.68, "RPBE": 1.96}}}, "bonds_and_charges_in_r²SCAN": {"lower TiN | upper Al": {"spacing_of_the_two_first_layers_A": 1.04, "their_ranges_of_heights_A": [0.0, 0.0], "pairs_of_the_two_materials": {"N-Al": {"shortest_A": 1.97, "within_2.3_A": {"per_nm2": 40.9, "mean_A": 1.97}}, "Ti-Al": {"shortest_A": 2.97, "within_3.19_A": {"per_nm2": 40.9, "mean_A": 2.97}}}, "atoms_at_the_interface": {"lower TiN": {"N": {"atoms": 4, "mean_bader_charge_e": -2.33}}, "upper Al": {"Al": {"atoms": 4, "mean_bader_charge_e": 1.77}}}}, "the leads' deeper relaxed planes": {"lower TiN": {"Ti": {"atoms": 8, "mean_bader_charge_e": 1.78}, "N": {"atoms": 8, "mean_bader_charge_e": -1.83}}, "upper Al": {"Al": {"atoms": 8, "mean_bader_charge_e": -0.13}}}, "net_bader_charge_e_per_nm2": {"lower TiN": -20.6, "upper Al": 20.6}}, "structure": {"about": "The relaxed slab. Its first 16 atoms and its next 8 are perfect crystal, which the lower and the upper lead continue.", "cell_A": [[5.8172, 0.0, 0.0], [-2.9086, 5.0379, 0.0], [0.0, 0.0, 34.0]], "atoms_A": [["Ti", 1.454, 2.519, 10.234], ["Ti", 2.909, 0.0, 10.234], ["Ti", -1.454, 2.519, 10.234], ["Ti", 0.0, 0.0, 10.234], ["N", 1.454, 4.198, 8.99], ["N", 2.909, 1.679, 8.99], ["N", -1.454, 4.198, 8.99], ["N", 0.0, 1.679, 8.99], ["Ti", 0.0, 3.359, 7.745], ["Ti", 1.454, 0.84, 7.745], ["Ti", 2.909, 3.359, 7.745], ["Ti", 4.363, 0.84, 7.745], ["N", 2.909, 0.0, 6.5], ["N", 1.454, 2.519, 6.5], ["N", 0.0, 0.0, 6.5], ["N", -1.454, 2.519, 6.5], ["Al", -1.427, 2.505, 24.401], ["Al", 1.482, 2.505, 24.401], ["Al", 0.028, 5.024, 24.401], ["Al", -2.881, 5.024, 24.401], ["Al", 0.028, 3.344, 26.653], ["Al", 2.936, 3.344, 26.653], ["Al", 4.391, 0.825, 26.653], ["Al", 1.482, 0.825, 26.653], ["N", 0.001, 1.678, 16.576], ["N", -1.453, 4.197, 16.576], ["N", 2.91, 1.678, 16.576], ["N", 1.455, 4.197, 16.576], ["Ti", 4.364, 0.838, 15.163], ["Ti", 2.909, 3.357, 15.163], ["Ti", 1.455, 0.838, 15.163], ["Ti", 0.001, 3.357, 15.163], ["N", -1.454, 2.518, 13.974], ["N", 0.001, -0.001, 13.974], ["N", 1.455, 2.518, 13.974], ["N", 2.909, -0.001, 13.974], ["Ti", 2.909, 1.679, 12.739], ["Ti", 1.455, 4.198, 12.739], ["Ti", 0.001, 1.679, 12.739], ["Ti", -1.453, 4.198, 12.739], ["N", 2.909, 3.358, 11.482], ["N", 4.363, 0.839, 11.482], ["N", 0.0, 3.358, 11.482], ["N", 1.455, 0.839, 11.482], ["Al", 0.001, -0.002, 17.613], ["Al", 2.909, -0.002, 17.613], ["Al", 1.455, 2.517, 17.613], ["Al", -1.454, 2.517, 17.613], ["Al", 1.462, 0.833, 19.874], ["Al", 4.371, 0.833, 19.874], ["Al", 2.916, 3.352, 19.874], ["Al", 0.008, 3.352, 19.874], ["Al", 2.922, 1.671, 22.128], ["Al", 0.014, 1.671, 22.128], ["Al", -1.44, 4.19, 22.128], ["Al", 1.468, 4.19, 22.128]]}, "run_times": ["r²SCAN relaxation of a bulk crystal, in our DFT code, 2 runs (1 to 2 atoms): 4 to 5 s each on 8 vCPUs (AMD EPYC).", "r²SCAN relaxation of the bulk crystals on their common plane lattice, in our DFT code (2 atoms): 18 s on 16 vCPUs (AMD EPYC).", "search for the stack's forms with the learned potentials PET-MAD-XS and PET-MAD, 2 runs (56 atoms): 191 to 377 s each on 16 vCPUs (AMD EPYC, Intel Xeon).", "r²SCAN relaxation of the stack, in our DFT code, 2 runs (56 atoms): 198 to 265 s each on 16 vCPUs (AMD EPYC 9755, Intel Xeon 6975P-C).", "r²SCAN single point, in our DFT code, 4 runs (20 to 56 atoms): 71 to 877 s each on 16 vCPUs (Intel Xeon, Intel Xeon 6975P-C).", "r²SCAN relaxation of one of the parted halves, in our DFT code, 2 runs (20 to 36 atoms): 38 to 138 s each on 16 vCPUs (Intel Xeon).", "PBEsol relaxation of a bulk crystal, in our DFT code (2 atoms): 9 s on 16 vCPUs (AMD EPYC).", "PBEsol relaxation of a bulk crystal, in our DFT code (1 atoms): 5 s on 8 vCPUs (AMD EPYC).", "PBEsol single point, in our DFT code, 3 runs (20 to 56 atoms): 55 to 612 s each on 16 vCPUs (AMD EPYC 9755, Intel Xeon).", "RPBE relaxation of a bulk crystal, in our DFT code (2 atoms): 11 s on 16 vCPUs (AMD EPYC).", "RPBE relaxation of a bulk crystal, in our DFT code (1 atoms): 5 s on 8 vCPUs (AMD EPYC).", "RPBE single point, in our DFT code, 3 runs (20 to 56 atoms): 73 to 474 s each on 16 vCPUs (AMD EPYC 9755, Intel Xeon).", "r²SCAN transmission in our DFT code, 2 runs (108 atoms): 36 to 45 s each on one H100.", "PBEsol transmission in our DFT code (108 atoms): 39 s on one H100.", "LAK transmission in our DFT code (108 atoms): 38 s on one H100."]}